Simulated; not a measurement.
{"formula": "Ca2Nb2O7", "space_group": "Fd-3m", "property": "surface energy and band edges", "of": {"face": "(2 1 0)", "terminations": ["3 O, with O at 0.27 Å beneath it as cut", "O, with Ca2Nb2O2 at 0.32 Å beneath it as cut"]}, "method": {"name": "r²SCAN on a slab", "program": "dft"}, "notes": ["The cut breaks 14.8 Ca–O (2.26 to 2.65 Å) and 8.2 Nb–O (1.97 Å) bonds per nm², for the two new faces together.", "The slab's two sides differ, so its energy and stress are their means, and any pair of numbers is in the order of the terminations.", "The slab is bare and stoichiometric. A learned potential (PET-OMat) chose its cut.", "The remaining notes are on the crystal's structure and ground state.", "A real form can lie above another if it is made at high pressure or temperature. DFT can also misrank two forms, as r²SCAN puts rutile above anatase, and hcp Co above bcc.", "The gap in r²SCAN is typically 20 to 30% too narrow, by our tests."], "caution": "Some of these results are doubtful; see the notes after them.", "values": {"mean_surface_energy_J_per_m2": null, "ionisation_energy_eV": null, "electron_affinity_eV": null}, "structure": {"origin_choice": 2, "cell": {"a": 10.435}, "sites": [["Ca", "16c", 0, 0, 0], ["Nb", "16d", 0.5, 0.5, 0.5], ["O", "8a", 0.125, 0.125, 0.125], ["O", "48f", 0.4325, 0.125, 0.125]], "relaxed_in": "r²SCAN", "starting_structure": "a calculated one from the Materials Project", "slab": {"atoms": 176, "thickness_A": 18.7, "surface_cell": {"a": 10.43, "b": 12.78, "gamma": 114.1}}}, "ground_state": {"method": "r²SCAN", "program": "dft", "energy_above_hull_meV_per_atom": 40, "magnetic_order": "none"}, "notes_on_the_results": {"notes": ["As cut, the slab has an electric field inside, from a polar cut or from charge that passes between its sides, and it wasn't relaxed. Another termination of this face needn't have one. Such a field tilts a slab's levels, and makes its energy depend on its thickness. So its figures are unreliable, and none is given as a value.", "The remaining notes are on the crystal's structure and ground state.", "The crystal lies 40 meV per atom above another structure of this formula, in space group Pna2_1."], "on_the_method": {"known_error": "None applies, since it gives no value."}}, "run_times": {"this_property": ["The learned potential PET-OMat, first guess at the structure, which DFT may not use (22 atoms): 10 s on 4 vCPUs (Intel Xeon).", "The learned potential PET-OMat, screening and relaxations of candidate slabs, 6 runs (at most 128 atoms): from 1.9 min (1 face) to 7.7 min (7 faces) on 16 vCPUs, summing to 23 min.", "r²SCAN single point, 21 runs: from 22 s (22 atoms, 99 k-points) to 22 min (176 atoms, 32 k-points, cell with vacuum) on 16 vCPUs, summing to 1.9 h.", "r²SCAN single point, 5 runs: from 16 s (22 atoms, 45 k-points) to 30 s (22 atoms, 44 k-points) on 4 vCPUs, summing to 2.0 min.", "r²SCAN single point with band energies (22 atoms, 3×3×3 k-mesh, bands at 1 k-point): 7 s on 4 vCPUs (AMD EPYC).", "HSE06 single point (22 atoms, 3×3×3 k-mesh): 15 s on 16 vCPUs (AMD EPYC).", "Together these used 37 vCPU-hours.", "These runs were for 7 cuts of its faces together."]}}